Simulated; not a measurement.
{"formula": "Tl3LaSc2Te6", "space_group": "C2/m", "property": "orbital make-up of the electronic states", "method": {"name": "r²SCAN+rVV10, with Löwdin's projections of the states", "program": "our DFT code", "known_error": "In our tests on 61 crystals, our DFT code and VASP agreed within 0.05 eV on a centre and 1 point on a share nine times in ten, but another choice of orbitals often changes a share by 10 to 60% of itself, and typically moves a centre by 0.1 eV, or by 0.3 for an early metal's d and 0.7 for a metal's p."}, "notes": ["Our DFT code projects the states on free atoms' orbitals, made orthogonal by Löwdin's method, and our own script averages over energy, so counts and shares are approximate.", "A shell's centre is the mean energy of the middle 80% of its filled states, over all its element's atoms, and its marks are the means around their 10% and 90% points. Its count includes its share of the bonds, so a formally empty shell has one too.", "Energies are from the valence-band top, and states are counted down to −12 eV, or −17 for Tl 6s, Tl 6p, La 5d, Sc 3d, Te 5s and Te 5p. A shell may have gaps between its marks, so its centre is a mean and needn't be a level. Weight in a distant band can pull a mark far out, and the centre too.", "The shares of the highest filled and the lowest empty state are means over any states that are degenerate with them. Those within 0.3 eV can differ, since a flatter band nearby can outweigh that state.", "The rest of the states lies in shells that aren't named, such as most elements' outer s, or in no orbital, as between the atoms. Most metals' empty p shells aren't projected on, so their neighbours' counts and shares take in part of that weight.", "The d shells of La and Sc are wide enough to take in part of the neighbours' states, so their weight in the filled states can be too high.", "The f shell of La is empty in the free atom, so its count is mixed in from other states, and its weight in the filled states depends much on the projection.", "These states are calculated without spin–orbit coupling, which would split Te 5p and Tl 6p.", "The remaining notes are on the crystal's structure and ground state.", "Without spin–orbit coupling, a narrow gap in r²SCAN+rVV10 of a compound of Sb, Te, Hg or Tl can be too wide as well as too narrow.", "With spin–orbit coupling a gap in r²SCAN+rVV10 is usually too narrow, so it needn't be nearer the real one than the gap without."], "values": {"filled_shells": {"Tl 6s": {"electrons_per_atom": 1.9, "centre_eV": -5.55, "lower_mark_eV": -6.8, "upper_mark_eV": -1.8}, "Tl 6p": {"electrons_per_atom": 1.1, "centre_eV": null, "lower_mark_eV": null, "upper_mark_eV": -2.1}, "La 5d": {"electrons_per_atom": 1.9, "centre_eV": null, "lower_mark_eV": null, "upper_mark_eV": -1.8}, "La 4f": {"electrons_per_atom": 0.2, "centre_eV": -1.99, "lower_mark_eV": -4.6, "upper_mark_eV": -1.1}, "Sc 3d": {"electrons_per_atom": 1.6, "centre_eV": -2.69, "lower_mark_eV": null, "upper_mark_eV": -1.7}, "Te 5s": {"electrons_per_atom": 1.7, "centre_eV": -11.29, "lower_mark_eV": -12.1, "upper_mark_eV": -9.9}, "Te 5p": {"electrons_per_atom": 4.5, "centre_eV": -2.79, "lower_mark_eV": -4.7, "upper_mark_eV": -1.5}}, "shares_within_0.3_eV_of_the_valence_band_top_percent": {"Te 5p": 69, "Tl 6s": 21, "La 4f": 4, "Sc 3d": 2, "Tl 6p": 2, "Te 5s": 1, "the rest": 1}, "shares_within_0.3_eV_of_the_conduction_band_bottom_percent": {"Sc 3d": 64, "La 5d": 17, "Te 5p": 6, "Tl 6p": 3, "La 4f": 1, "Te 5s": 1, "the rest": 7}, "shares_of_the_highest_filled_state_percent": {"Te 5p": 71, "Tl 6s": 22, "La 4f": 5, "Te 5s": 1, "the rest": 1}, "shares_of_the_lowest_empty_state_percent": {"Sc 3d": 59, "La 5d": 21, "Te 5p": 6, "Tl 6p": 3, "Te 5s": 1, "Tl 6s": 1, "the rest": 9}}, "structure": {"cell": {"a": 7.577, "b": 13.078, "c": 8.418, "beta": 107.41}, "sites": [["Tl", "2a", 0, 0, 0], ["Tl", "4g", 0, 0.3424, 0], ["La", "2d", 0, 0.5, 0.5], ["Sc", "4h", 0, 0.1678, 0.5], ["Te", "4i", 0.211, 0, 0.7056], ["Te", "8j", 0.2499, 0.3215, 0.7138]], "relaxed_in": "r²SCAN+rVV10", "starting_structure": "a calculated one from the Alexandria database"}, "ground_state": {"method": "r²SCAN+rVV10", "program": "our DFT code", "energy_above_hull_meV_per_atom": 15, "magnetic_order": "none"}, "notes_on_the_results": {"notes": ["Part of Tl 6p lies far down, among the s bands, which pull its lower mark down to −11.4 eV, and can pull its centre too, which comes out at −4.78 eV, so neither is given as a value.", "Part of La 5d lies far down, among the s bands, which pull its lower mark down to −10.2 eV, and can pull its centre too, which comes out at −3.52 eV, so neither is given as a value.", "Part of Sc 3d lies far down, among the s bands, which pull its lower mark down to −7.0 eV, so that isn't given as a value."]}, "run_times": {"this_property": ["Our DFT code, r²SCAN+rVV10 single point with density of states (12 atoms, 100 k-points, 567-point k-mesh for the density of states): 54 s on 16 vCPUs (Intel Xeon)."]}}